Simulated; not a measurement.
{"material": "amorphous Si₆₁La₃₄Al₅ oxynitride with 19% N", "nominal_atomic_percent": {"Al": 1.89, "La": 12.84, "N": 11.83, "O": 50.42, "Si": 23.03}, "how_its_cells_were_made": "The learned potential PET-MAD-S 1.6 cooled 6 melts of about 99 atoms (starting temperature 3700 to 4400 K) at 81 to 97 K/ps, with its pressure corrected to DFT's, to 45% of their starting temperature, and then to 300 K in a few ps. VASP, in r²SCAN+rVV10 without spin, then relaxed each glass's atoms and volume at 0 K. Springs kept the hot anions from pairing. So fast a quench leaves more disorder than a real glass has, and the composition may really crystallise or unmix.", "cell": "Number 2 of 6. One cell's values scatter about the glass's.", "atoms_in_the_cell": {"Al": 2, "La": 13, "N": 11, "O": 50, "Si": 22}, "structure": {"method": "A learned potential's quench, last relaxed in r²SCAN+rVV10 by our DFT code.", "cubic_cell_side_angstrom": 11.04, "positions_angstrom": {"Al": [[7.51, 6.34, 3.6], [9.84, 10.78, 2.18]], "La": [[2.08, 8.98, 7.25], [4.3, 6.99, 4.27], [10.24, 0.5, 7.3], [2.81, 7.3, 0.3], [6.16, 3.17, 3.89], [9.48, 7.67, 6.6], [6.03, 9.18, 7.78], [2.67, 2.24, 6.57], [6.29, 9.34, 2.06], [10.58, 4.86, 3.97], [2.06, 1.13, 0.01], [4.74, 3.94, 9.28], [8.08, 4.84, 0.42]], "N": [[1.5, 5.21, 2.29], [4.91, 1.21, 2.17], [2.46, 0.23, 3.49], [6.85, 5.07, 2.46], [0.46, 4.76, 8.9], [8.64, 7.28, 0.31], [9.16, 0.82, 9.66], [0.05, 1.89, 4.17], [4.29, 4.59, 2.82], [7.56, 3.24, 9.47], [0.32, 5.34, 6.25]], "O": [[6.91, 10.57, 3.82], [5.8, 7.26, 6.56], [0.25, 2.66, 7.17], [5.53, 4.98, 5.31], [9.96, 6.95, 9.02], [8.94, 1.11, 2.66], [0.45, 6.12, 0.04], [1.06, 3.49, 0.11], [2.51, 2.64, 2.54], [7.9, 8.36, 8.81], [2.26, 4.47, 4.65], [2.88, 5.07, 10.15], [6.79, 5.08, 7.68], [11.03, 8.1, 1.99], [0.64, 0.17, 9.37], [1.26, 0.14, 5.88], [2.86, 4.47, 7.17], [6.24, 0.36, 6.19], [8.84, 9.34, 2.04], [4.71, 6.88, 1.61], [7.35, 2.63, 6.84], [5.63, 4.84, 0.19], [8.74, 3.3, 4.16], [10.75, 7.71, 4.64], [10.85, 0.12, 0.8], [8.74, 0.84, 5.25], [1.55, 7.42, 9.11], [4.09, 2.11, 4.59], [9.06, 6.72, 2.87], [8.01, 9.57, 6.2], [2.74, 9.82, 11.0], [4.61, 8.26, 9.94], [4.83, 2.25, 7.51], [1.98, 8.58, 3.65], [2.61, 6.87, 6.0], [3.89, 10.3, 8.56], [10.0, 9.3, 10.23], [6.44, 7.68, 3.67], [4.23, 9.2, 2.9], [5.24, 10.6, 10.99], [4.36, 2.01, 10.66], [6.94, 1.44, 0.27], [10.86, 9.3, 7.21], [10.09, 4.37, 1.53], [11.0, 10.24, 3.57], [9.25, 4.36, 7.47], [2.38, 2.65, 9.11], [7.91, 6.02, 5.36], [6.72, 0.76, 8.68], [3.64, 9.46, 5.44]], "Si": [[4.09, 9.78, 10.1], [0.94, 0.5, 4.3], [0.38, 8.57, 3.51], [3.15, 9.76, 3.93], [5.31, 5.35, 1.72], [0.39, 6.36, 9.44], [0.52, 4.76, 1.03], [6.5, 5.84, 6.24], [7.5, 10.77, 5.25], [6.23, 1.52, 7.32], [7.82, 3.8, 7.92], [2.68, 4.23, 3.01], [10.36, 10.89, 10.29], [5.34, 1.14, 0.56], [7.69, 1.56, 9.84], [2.03, 5.37, 6.1], [9.4, 7.82, 1.72], [10.88, 4.21, 7.41], [9.42, 1.84, 4.02], [3.58, 1.52, 3.16], [9.03, 8.04, 9.91], [1.73, 4.0, 9.7]]}}, "density": {"method": "The volume that VASP's r²SCAN+rVV10 gave after the learned potential's quench.", "known_error": "It was 4% from the measured density (root mean square) in 45 oxide glasses and dense films.", "g_per_cm3": 4.23}, "thermal_conductivity": {"method": "Calculated by the harmonic theory of Allen and Feldman, in r²SCAN+rVV10 without spin, by our plane-wave PAW DFT code. That relaxed the cell's atoms again at its volume, to 0.003 eV/Å, and found its force constants by perturbation theory, at 500 eV and Γ. They were interpolated to 4×4×4 wavevectors, with the long-ranged forces of the Born charges. A mode's diffusivity sums its couplings to the others by the heat flux, and we gave that sum's delta function a Gaussian's standard deviation of 1.3 meV, which is four spacings of the lower half of the modes. The modes have Bose–Einstein statistics, and the structure is frozen at every temperature. Anharmonicity, the long free paths of sound waves, any electrons' heat and a film's interfaces are left out.", "known_error": "It usually reads low, and it failed its check on films. For about 55 bulk oxide glasses at room temperature, it gave a median 0.8 of the measured value, and 0.65 to 1.1 for eight in ten. About a quarter of those were measured as diffusivities, which we multiplied by our own heat capacities. For 19 oxide and nitride films the median was 0.8 too, but that range was 0.5 to 1.6, and it predicted the changes between one laboratory's films no better than assuming none. In–Zn and In–Ga–Zn oxides read 0.45 to 0.75, and no oxide of Hf or Zr could be checked. Other temperatures are nearly unchecked, and the cold values can be much lower still, as Si₃N₄'s was at 100 K.", "at_300_k_w_per_m_k": 0.705, "along_x_y_and_z_at_300_k_w_per_m_k": [0.744, 0.66, 0.711], "by_temperature_w_per_m_k": {"100 K": 0.366, "150 K": 0.496, "200 K": 0.589, "250 K": 0.656, "300 K": 0.705, "400 K": 0.771, "500 K": 0.811, "600 K": 0.836}}, "dielectric_response": {"method": "Perturbation theory in r²SCAN+rVV10 by our DFT code, on a shifted 2×2×2 mesh, with the ions' part from the harmonic modes at Γ. One soft mode can dominate that part in a cell.", "known_error": "These weren't themselves checked against measurements. In 356 oxide cells both constants were a median 2% above those of a method in VASP, whose static constant erred by about 25% against measured oxides. That one was 1.6 to 1.8 times too high for five of nine films with much La or Zr, and only 0.4 to 0.6 of the four highest measured constants, those of Nb₂O₅, SrTa₂O₆, LaLuO₃ and a bismuth borate.", "electronic_dielectric_constant": 3.35, "static_dielectric_constant": 14.6, "mean_born_charges_e": {"Al": 2.73, "La": 4.06, "N": -2.34, "O": -2.04, "Si": 3.16}}, "run_times": ["r²SCAN+rVV10 relaxation, perturbation theory with a field and Allen–Feldman sums in our DFT code (98 atoms): 808 s on 16 vCPUs (AMD EPYC)."]}